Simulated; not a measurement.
{"formula": "Li4CrW2SbO12", "space_group": "P1", "property": "altermagnetism and spin splitting", "method": {"name": "r²SCAN+U (U = 1 eV on Cr and 3 eV on W)", "program": "dft", "known_error": "Its classing of a given order agreed with a second analysis for all 137 antiferromagnets in our tests, so it is as sure as the calculated order and structure."}, "notes": ["These values belong to the calculated collinear order, which may well not be the real one, and another order would have others.", "The values leave out spin–orbit coupling.", "The remaining notes are on the crystal's structure and ground state.", "In our tests on oxides, the gap in r²SCAN with a U missed measured ones by 0.5 eV on average, and was about as often too wide as too narrow.", "r²SCAN+U can choose the wrong magnetic order, or give one to a crystal that really has none."], "structure": {"cell": {"a": 5.067, "b": 5.359, "c": 7.37, "alpha": 85.74, "beta": 89.96, "gamma": 89.98}, "sites": [["Li", "1a", 0, 0, 0], ["Li", "1a", 0.0068, 0.992, 0.4687], ["Li", "1a", 0.5011, 0.6459, 0.0646], ["Li", "1a", 0.5093, 0.5285, 0.4727], ["Cr", "1a", 0.0025, 0.5789, 0.2711], ["W", "1a", 0.0094, 0.5731, 0.771], ["W", "1a", 0.5002, 0.0898, 0.2673], ["Sb", "1a", 0.5069, 0.0804, 0.7657], ["O", "1a", 0.1219, 0.5931, 0.0133], ["O", "1a", 0.1871, 0.896, 0.7067], ["O", "1a", 0.2016, 0.2686, 0.3329], ["O", "1a", 0.3133, 0.7836, 0.3271], ["O", "1a", 0.3216, 0.4026, 0.7048], ["O", "1a", 0.3767, 0.0784, 0.0183], ["O", "1a", 0.6382, 0.0912, 0.5178], ["O", "1a", 0.6821, 0.3922, 0.2177], ["O", "1a", 0.703, 0.7744, 0.8433], ["O", "1a", 0.8035, 0.8953, 0.2164], ["O", "1a", 0.8239, 0.2723, 0.8377], ["O", "1a", 0.8861, 0.5926, 0.5313]], "relaxed_in": "r²SCAN+U (U = 1 eV on Cr and 3 eV on W)", "starting_structure": "a calculated one from the Alexandria database"}, "values": {"is_altermagnet": false, "largest_spin_moment_within_a_sphere_μB": 2.37}, "ground_state": {"method": "r²SCAN+U", "program": "dft", "energy_above_hull_meV_per_atom": 44, "magnetic_order": "antiferromagnetic"}, "notes_on_the_results": {"notes": ["In the calculated order, spins are parallel out to 5.07 Å, and opposed in all of the Cr–Cr pairs at 5.36 Å and in all at 7.37 Å. The real crystal's pattern can be another.", "It isn't an altermagnet, since a translation takes one spin's atoms to the other's, which makes the two spins' bands the same at every k-point. None of the orders that were searched is one."]}}